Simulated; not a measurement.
{"material": "amorphous Ta₆₈B₃₂", "nominal_atomic_percent": {"B": 32.0, "Ta": 68.0}, "how_its_cells_were_made": "The learned potential PET-MAD-S 1.6 cooled 6 melts of about 100 atoms (starting temperature 4500 K) at 120 K/ps, with its pressure corrected to DFT's, to 45% of their starting temperature, and then to 300 K in a few ps. VASP, in r²SCAN at one k-point, without spin, then relaxed each glass's atoms and volume at 0 K. So fast a quench leaves more disorder than a real glass has, and the composition may really crystallise or unmix.", "cell": "Number 2 of 6. One cell's values scatter about the glass's.", "atoms_in_the_cell": {"B": 32, "Ta": 68}, "structure": {"method": "A learned potential's quench, relaxed in r²SCAN by VASP.", "cubic_cell_side_angstrom": 11.318, "positions_angstrom": {"B": [[10.5, 2.78, 7.53], [2.04, 10.91, 6.29], [4.69, 9.19, 3.83], [6.14, 2.78, 5.05], [6.5, 0.33, 1.86], [4.43, 3.1, 4.34], [2.97, 4.7, 7.28], [4.25, 8.54, 5.42], [8.98, 10.97, 4.84], [9.19, 11.15, 6.95], [5.71, 0.03, 9.95], [2.61, 0.24, 1.31], [1.32, 5.41, 6.66], [1.33, 8.22, 6.08], [7.92, 5.46, 5.27], [2.13, 0.27, 2.95], [10.42, 11.29, 1.79], [1.33, 6.21, 0.1], [3.6, 7.41, 8.88], [8.2, 8.82, 10.22], [4.95, 8.48, 0.04], [9.31, 3.25, 10.28], [10.62, 0.33, 9.7], [7.67, 8.1, 3.09], [5.26, 11.1, 8.21], [1.97, 7.55, 1.11], [1.66, 7.96, 2.79], [5.05, 1.42, 4.78], [8.03, 8.31, 8.53], [9.99, 3.11, 2.08], [0.21, 8.81, 3.55], [6.34, 5.78, 0.65]], "Ta": [[1.75, 5.73, 9.1], [7.18, 0.91, 5.97], [9.74, 7.08, 9.9], [2.69, 4.49, 4.83], [8.16, 9.15, 6.3], [5.96, 2.08, 8.84], [9.89, 1.72, 5.64], [4.16, 9.65, 9.75], [4.62, 10.75, 5.96], [4.28, 1.03, 0.04], [2.36, 9.48, 4.46], [1.18, 8.36, 10.38], [9.88, 9.85, 11.32], [6.08, 2.36, 2.73], [3.75, 6.56, 11.26], [1.97, 9.3, 7.9], [8.28, 3.44, 4.14], [1.7, 5.34, 2.27], [5.27, 3.73, 11.25], [7.58, 4.61, 9.82], [0.91, 9.96, 1.64], [7.94, 6.35, 7.41], [5.08, 5.36, 8.3], [7.97, 3.88, 1.21], [5.51, 8.44, 7.56], [3.08, 6.95, 6.55], [4.59, 4.83, 2.36], [5.59, 5.01, 5.32], [0.23, 3.25, 3.83], [8.92, 1.59, 8.62], [0.36, 2.5, 9.63], [9.26, 7.3, 4.6], [3.12, 2.51, 2.39], [6.67, 9.97, 0.38], [7.35, 10.49, 8.7], [10.7, 4.61, 0.21], [11.11, 7.17, 7.35], [0.25, 0.56, 7.53], [1.47, 11.17, 10.37], [10.91, 9.62, 5.8], [10.21, 9.64, 8.62], [6.27, 7.65, 4.96], [5.72, 7.78, 1.94], [4.43, 2.82, 6.67], [3.06, 0.71, 8.12], [8.68, 1.02, 2.76], [9.84, 1.52, 0.21], [9.45, 9.51, 2.88], [10.25, 4.71, 5.86], [7.56, 3.61, 6.93], [6.38, 7.38, 10.02], [8.35, 7.17, 0.95], [3.47, 9.24, 1.5], [3.68, 7.0, 3.66], [2.28, 3.96, 0.11], [0.06, 0.08, 3.92], [7.08, 5.75, 3.05], [10.16, 4.67, 8.64], [9.95, 5.34, 2.88], [1.32, 3.12, 6.97], [2.57, 1.36, 4.98], [3.27, 3.23, 9.17], [7.13, 1.49, 11.25], [4.42, 0.03, 2.97], [11.04, 7.41, 1.53], [0.71, 1.77, 1.55], [0.75, 6.69, 4.58], [6.87, 10.24, 3.72]]}}, "density": {"method": "The volume that VASP's r²SCAN gave after the learned potential's quench.", "known_error": "Against 31 measured amorphous metals it was 3% high on average, and its root-mean-square error in a change was 9%.", "g_per_cm3": 14.5}, "resistivity": {"method": "Calculated by the Kubo–Greenwood formula, in r²SCAN without spin, by our plane-wave PAW DFT code, at 500 eV on a shifted 3×3×3 mesh. The formula's delta function is broadened to a half-width of 0.1 eV at 1/e of its height. The conductivity is averaged over the axes. The structure is VASP's relaxed one, with no thermal motion, so the temperature enters only by the Fermi function. Spin–orbit coupling, localisation beyond the cell, and a real sample's impurities, voids and surfaces are left out.", "known_error": "It narrowly missed our bar on 93 measured amorphous metals with under 40% of Mn, Fe and Co. It was about 10% low on average, and the root-mean-square error of the logarithm was 26% (32% among films), against 53% for one constant. By a split made afterwards, the 71 that are based on transition metals give 21% against 28%, with 83% of clearly different pairs in the right order, where our bar is 85%. All ten that measure over 300 µΩ cm came out at 0.4 to 0.7 of that. Only one of the 93 held nitrogen, and none was a boride or phosphide of an early transition metal.", "cautions": ["Some of these results are doubtful; see the notes after them."], "at_300_k_microohm_cm": 185.0, "at_other_broadenings_microohm_cm": {"0.05 eV": 194.0, "0.2 eV": 181.0, "0.4 eV": 178.0}, "notes_on_the_results": {"cautions": ["In this cell, the program found no broadening at which the conductivity is level at 300 K.", "Among the checked alloys that were calculated at 100 to 200 µΩ cm, one constant did as well as this method (22%), so a small difference from another such alloy may not be real."]}}, "density_of_states": {"method": "Our sums over the same levels, in r²SCAN without spin, by our plane-wave PAW DFT code, each broadened by exp(−x²/s²) with s = 0.15 eV, and counting both spins.", "known_error": "It wasn't checked against measurements. A measured Sommerfeld coefficient is larger than the bare one, by the electrons' coupling to vibrations and spins.", "at_the_fermi_level_per_ev_and_atom": 0.52}, "run_times": ["r²SCAN ground state and Kubo–Greenwood sums in our DFT code (100 atoms): 180 s on 16 vCPUs (AMD EPYC)."]}